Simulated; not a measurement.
{"formula": "BeCN2", "space_group": "I-42d", "property": "point defect", "of": {"defect": "N vacancy"}, "method": {"name": "DD-RSH-CAM supercell at one k-point, with the atoms held where r²SCAN left them after a search in PBEsol, and corrected for its size", "program": "VASP 6.6.1, with our DFT code for the band gap and the permittivities, and pydefect 0.10.1 for the correction", "known_error": "Seven anion vacancies' levels were 0.2 eV from measured ones on average."}, "notes": ["Charges from +3 to −3 were calculated, in a supercell of 128 atoms whose images lie 10.9 Å apart. There, at one mean-value k-point, away from Γ, VASP relaxed 13 defect structures with PBEsol, and then, with r²SCAN, the best at each charge that the defect held. A relaxation stops, often at its first step in the second functional, once it is predicted to gain under 4 meV more in the first or 8 meV in the second, and that gain is counted. One that runs out of steps may have up to 50 meV left. The size correction (after Kumagai and Oba) uses a static permittivity of 5.3 to 9.0 by axis.", "The remaining notes are on the crystal's structure and ground state.", "The gap in r²SCAN is typically 20 to 30% too narrow, by our tests."], "caution": "Some of these results are doubtful; see the notes after them.", "structure": {"cell": {"a": 7.723, "c": 5.052}, "sites": [["Be", "8d", 0.0525, 0.25, 0.125], ["C", "8d", 0.5625, 0.25, 0.125], ["N", "16e", 0.0708, 0.6977, 0.3977]], "relaxed_in": "r²SCAN", "starting_structure": "a guess, made by putting other elements into another crystal's structure, and relaxing or resizing it with learned potentials"}, "values": {"host_band_gap_eV": 7.25, "stable_charges": null, "transition_levels": [{"charges": "+1/-2", "above_valence_band_eV": null, "below_conduction_band_eV": null}, {"charges": "-2/-3", "above_valence_band_eV": null, "below_conduction_band_eV": null}]}, "ground_state": {"method": "r²SCAN", "program": "our DFT code", "energy_above_hull_meV_per_atom": 61, "magnetic_order": "none"}, "notes_on_the_results": {"notes": ["VASP then ran DD-RSH-CAM on five of the defect's structures and on the perfect cell, with the atoms held. Those are the states that were stable in r²SCAN or might become so, and the hybrid hasn't tested any other charge. The valence-band top is the perfect cell's highest level, moved by r²SCAN's step from its k-point to the true top, and the gap of 7.2 eV is DD-RSH-CAM's by our DFT code. DD-RSH-CAM's share of exact exchange falls from 100% at short range to 28% at long range, which is the inverse of the crystal's electronic permittivity, and is half way between at 0.3 Å.", "The study in r²SCAN has these doubts. At a charge of −2, but for the move of the conduction-band bottom to HSE06's, electrons are bound hardly more deeply than in the perfect crystal, if at all, and may lie on the host. So that charge isn't counted. Whether a charge more negative than 0 is stable isn't known, since that turns on an energy that this method can't give. The hybrid ran only on its structures, so a level beside a charge of −2 isn't settled here either.", "As the Fermi level rises through the gap, the defect's charge seems to go from +1 to −2, then −3. (+1/−2) isn't settled, and came out 5.22 eV above the valence-band top and 2.03 eV below the conduction-band bottom. It takes more than one electron at once (negative U), and there the charge 0 lies 0.08 eV higher and −1 lies 0.11 eV higher. (−2/−3) isn't settled, and came out 6.21 eV above the valence-band top and 1.04 eV below the conduction-band bottom.", "Counting from the valence-band top, the study from r²SCAN's energies, in HSE06's gap of 5.8 eV, has (+1/0) at 4.05 eV; (0/−2) at 4.32 eV; (−2/−3) at 5.38 eV. That puts (+1/0) 1.75 eV, (0/−2) 1.48 eV and (−2/−3) 0.43 eV below HSE06's conduction-band bottom. Not all of that study's levels are settled.", "At a charge of +1, its nearest C (at first 1.22 Å away) moves about 0.15 Å inwards. At a charge of −2, with one unpaired electron and 70% of the atoms' spin on one N and one C, its nearest C (at first 1.22 Å away) moves about 0.25 Å inwards. At a charge of −3, its nearest C (at first 1.22 Å away) moves about 0.3 Å inwards.", "At a charge of +1, DD-RSH-CAM leaves a force of 1.4 eV/Å, net of any in the perfect cell, on an atom, so that state might gain up to some tenths of an eV by relaxing.", "The remaining notes are on the crystal's structure and ground state.", "The crystal lies 61 meV per atom above another structure of this formula, one from our own calculations in space group Cmc2_1."]}, "run_times": {"this_property": ["Our DFT code, r²SCAN DFPT permittivity and Born charges with their ground state (16 atoms, 81 k-points, further k-points of its own for the field's response): 10 s on 16 vCPUs (AMD EPYC).", "Our DFT code, RPA@r²SCAN dielectric matrix at one q-point with its ground state (16 atoms, 3 k-points, 629 empty bands, 150 eV screening cutoff): 14 s on 16 vCPUs (AMD EPYC).", "Our DFT code, DD-RSH-CAM single point (16 atoms, 45 k-points): 21 s on 16 vCPUs (AMD EPYC).", "Our DFT code, DD-RSH-CAM's screened stand-in single point with band energies (16 atoms, 45 k-points, bands at 3 k-points): 42 s on 16 vCPUs (AMD EPYC).", "Our DFT code, r²SCAN single point (16 atoms, 81 k-points): 6 s on 4 vCPUs (AMD EPYC).", "Our DFT code, HSE06 single point with band energies (16 atoms, 45 k-points, bands at 3 k-points): 34 s on 16 vCPUs (AMD EPYC).", "Our DFT code, r²SCAN single point with band energies (16 atoms, 6×6×6 k-mesh, bands at 4 k-points): 9 s on 4 vCPUs (AMD EPYC).", "Our DFT code, r²SCAN DFPT Γ-point phonons, permittivity and Born charges with their ground state (16 atoms, 81 k-points, further k-points of its own for the field's response): 21 s on 16 vCPUs (AMD EPYC).", "pydefect, finite-size charge corrections, 18 runs: 2 to 3 s each on 4 vCPUs, summing to 44 s.", "Its runs, timed or not, include those on the perfect crystal, and the semilocal search for the defect's structures."]}}